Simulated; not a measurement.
{"formula": "GdAu2In", "space_group": "Fm-3m", "property": "Mössbauer parameters", "of": {"nucleus": "155Gd"}, "method": {"name": "r²SCAN", "program": "dft", "known_error": "In our tests its isomer shifts missed 17 measured ones by 0.02 mm/s on average, of a range of 0.7."}, "notes": ["The parameters are for atoms at rest. Velocities are for the γ ray of 86.5 keV. The coupling is eQVzz, for the ground level's tabulated quadrupole moment Q of +1270 mb (Stone, IAEA, INDC(NDS)-0833, 2021).", "The isomer shift is against a source in SmPd₃, from the density at the nucleus by a straight line that is fitted to the measured shifts of 17 sites. Thirteen of those sites are in closely related silicides, and none is in an oxide. In our tests on three metals, Vzz was 0.4 to 1.6 times the measured one.", "Spin–orbit coupling is left out, which can move the gradients at and beside Gd, Au and In. In our tests it moved some heavy elements' by next to nothing, and Bi's in Bi₂Se₃ by over half.", "The gradients are those of the magnetic state, whose order, uneven filling of the orbitals or slight distortion can give a site a gradient or an asymmetry that the structure's symmetry forbids.", "The remaining notes are on the crystal's structure and ground state.", "r²SCAN can choose the wrong magnetic order in a metal."], "caution": "Some of these results are doubtful; see the notes after them.", "values": {"sites": {"Gd": {"isomer_shift_mm_per_s": 0.46, "quadrupole_coupling_mm_per_s": -0.05}}}, "structure": {"cell": {"a": 6.996}, "sites": [["Gd", "4a", 0, 0, 0], ["Au", "8c", 0.25, 0.25, 0.25], ["In", "4b", 0.5, 0.5, 0.5]], "relaxed_in": "r²SCAN", "starting_structure": "a measured one from the Crystallography Open Database"}, "ground_state": {"method": "r²SCAN", "program": "dft", "energy_above_hull_meV_per_atom": 0, "magnetic_order": "antiferromagnetic", "kind_of_order_is_decided_in_this_method": false}, "notes_on_the_results": {"notes": ["At Gd, a coarser mesh of k-points changes the quadrupole coupling by 0.05 mm/s.", "So its gradient, in 10²¹ V/m², isn't given as a value: Vzz = −0.124 along ⟨111⟩ (towards a neighbouring Au) and η = 0.", "No hyperfine field is given, since in our tests at Eu and Gd its contact part was 3 to 8 times the whole measured field.", "The structure's symmetry would allow no gradient at Gd, but the magnetic order, or a distortion too slight to be shown, breaks that symmetry.", "The remaining notes are on the crystal's structure and ground state.", "The magnetic order is undecided, since the lowest states are too close to rank with confidence."]}, "run_times": {"this_property": ["r²SCAN single point with electric field gradients, 2 runs (8 atoms, spin-polarised): 32 s (1,323 k-points) and 56 s (2,704 k-points) on 16 vCPUs (AMD EPYC)."]}}